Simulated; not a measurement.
{"formula": "Er2Fe3Si5", "space_group": "P4/mnc", "property": "magnetic moments under pressure", "method": {"name": "r²SCAN, from cells of slightly less and more volume with the shape and atoms relaxed, at 0 K", "program": "our DFT code", "known_error": "In our tests of r²SCAN on three strongly magnetic metals, the net moment's fall with pressure was within 12% of the measured one in two of them, but three times too small in YFe₂, and in 29 crystals whose d ln m/d ln V was 1 or more, another meta-GGA found no magnetic order in half, and typically differed by a factor of two in the rest; none of those tests used our PAW files with 4f in the core."}, "notes": ["The remaining notes are on the crystal's structure and ground state.", "Er is calculated as trivalent, with its 4f electrons held in the core, so their moment and levels are left out. Its PAW file is pslibrary's, regenerated with an added f projector that was set by agreement with VASP.", "r²SCAN can give a metal moments that are too large, or that the real one lacks, and can choose the wrong order."], "caution": "The crystal's structure or ground state is in some doubt; see the notes after the results.", "structure": {"cell": {"a": 10.271, "c": 5.428}, "sites": [["Er", "8h", 0.0689, 0.2373, 0], ["Fe", "4d", 0, 0.5, 0.25], ["Fe", "8h", 0.3547, 0.6237, 0], ["Si", "4e", 0, 0, 0.2681], ["Si", "8g", 0.1776, 0.6776, 0.25], ["Si", "8h", 0.1791, 0.4788, 0]], "relaxed_in": "r²SCAN", "starting_structure": "a calculated one from the Materials Project"}, "values": {"log_moment_slope_with_log_volume": 8.94, "hydrostatic_bulk_modulus_GPa": 139}, "ground_state": {"method": "r²SCAN", "program": "our DFT code", "energy_above_hull_meV_per_atom": 0, "magnetic_order_without_4f_moments": "antiferromagnetic", "kind_of_order_is_decided_in_this_method": false}, "notes_on_the_results": {"notes": ["With 2% less and more volume (steps of 0.02 in ln V), and the shape and atoms relaxed, in the same magnetic order, the pressure changes by +2.90 and −2.64 GPa, which is a bulk modulus of 139 GPa. Each 1% of volume changes a by 0.28% and c by 0.44%.", "The integral of the spin density's size, which is 0.24 μB per atom, changes by −18.87% when squeezed and by +16.90% when stretched, so d ln m/d ln V is 8.94.", "The remaining notes are on the crystal's structure and ground state.", "The magnetic order is undecided, since the lowest states are too close to rank with confidence."]}, "run_times": {"this_property": ["Our DFT code, r²SCAN relaxation in a fixed cell, 5 runs (40 atoms, 160 k-points, spin-polarised): from 92 s (3 steps) to 9.1 min (5 steps) on 16 vCPUs, summing to 19 min."]}}